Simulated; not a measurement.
{"formula": "Co4NiAl5", "space_group": "P4/mmm", "property": "Bader charges", "method": {"name": "r²SCAN, with Bader's analysis of the density", "program": "our DFT code", "known_error": "In our tests on over 100 crystals, our DFT code's and VASP's mean charges of an element differed by 0.01 e in the median, and by about 0.3 e at most, in perchlorates, where our DFT code's match a calculation with all the electrons."}, "notes": ["A Bader charge is not an oxidation state: in a salt it's usually smaller, and in an alloy it also counts how the atoms share the space.", "Our own script averages the atoms' charges, and gives any maximum of the density on a bond between two like atoms of a non-metal or metalloid to those atoms.", "Electrons between the atoms, as in an electride, count as an atom's unless the density has a maximum there.", "The remaining notes are on the crystal's structure and ground state.", "r²SCAN puts the magnetic metals Cr, Fe and Co too low in energy beside many of their compounds, so one that has been made can seem unstable, most of all where that element is among its competing phases.", "r²SCAN can give a metal moments that are too large, or that the real one lacks, and can choose the wrong order."], "caution": "The crystal's structure or ground state is in some doubt; see the notes after the results.", "structure": {"cell": {"a": 2.841, "c": 14.212}, "sites": [["Co", "2g", 0, 0, 0.1998], ["Co", "2g", 0, 0, 0.4002], ["Ni", "1a", 0, 0, 0], ["Al", "1d", 0.5, 0.5, 0.5], ["Al", "2h", 0.5, 0.5, 0.1021], ["Al", "2h", 0.5, 0.5, 0.3009]], "relaxed_in": "r²SCAN", "starting_structure": "a calculated one from the Alexandria database"}, "values": {"mean_charges_e": {"Co": -2.04, "Ni": -1.8, "Al": 2.0}, "mean_basin_volumes_Å3": {"Co": 17.9, "Ni": 17.3, "Al": 5.1}}, "ground_state": {"method": "r²SCAN", "program": "our DFT code", "energy_above_hull_meV_per_atom": 4, "magnetic_order": "antiferromagnetic"}, "notes_on_the_results": {"notes": ["The remaining notes are on the crystal's structure and ground state.", "In its magnetic order, a distortion strains the crystal by up to 1.1%, which is averaged out in the structure that is given."]}, "run_times": {"this_property": ["Our DFT code, r²SCAN single point with Bader charges (20 atoms, 420 k-points, spin-polarised): 1.7 min on 16 vCPUs (AMD EPYC)."]}}